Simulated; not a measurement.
{"formula": "CaAl2SiO6", "space_group": "C2/c", "property": "spin–orbit splittings at the band edges", "method": {"name": "r²SCAN with spin–orbit coupling", "program": "dft", "known_error": "In our tests on 11 semiconductors with no atom heavier than tellurium, r²SCAN's split-off energies were typically 5% under the measured ones (in Carrier and Wei, arXiv:cond-mat/0403409), while its gaps are usually too narrow, and its spin splittings have had only one test against measurement (Sakano et al., arXiv:1205.3005)."}, "notes": ["The bands, and so the gap, were made self-consistent with spin–orbit coupling, with no atom moved.", "The crystal has an inversion, which with time reversal keeps every level twofold, so no band's spins are split.", "Coordinates of k are in the reciprocal axes of the conventional cell.", "The remaining notes are on the crystal's structure and ground state.", "The gap in r²SCAN is typically 20 to 30% too narrow, by our tests."], "caution": "The crystal's structure or ground state is in some doubt; see the notes after the results.", "structure": {"cell": {"a": 10.605, "b": 10.249, "c": 5.801, "beta": 120.87}, "sites": [["Ca", "4e", 0, 0.2139, 0.25], ["Al", "8f", 0.2342, 0.0698, 0.7743], ["Si", "4e", 0, 0.7119, 0.25], ["O", "8f", 0.0859, 0.3675, 0.0312], ["O", "8f", 0.1131, 0.2003, 0.7092], ["O", "8f", 0.1963, 0.0509, 0.4423]], "relaxed_in": "r²SCAN", "starting_structure": "a calculated one from the Alexandria database"}, "values": {"r²SCAN_gap_without_the_coupling_eV": 5.03, "r²SCAN_gap_with_the_coupling_eV": 5.03, "valence_top_at": "zone-boundary point k = (0, 1, 0)", "conduction_bottom_at": "Γ", "valence_spin_splitting_meV": 0, "valence_spin_splitting_coefficient_α_eV_Å": 0, "conduction_spin_splitting_meV": 0, "conduction_spin_splitting_coefficient_α_eV_Å": 0}, "ground_state": {"method": "r²SCAN", "program": "dft", "energy_above_hull_meV_per_atom": 74, "magnetic_order": "none"}, "notes_on_the_results": {"notes": ["Without the coupling, neither edge is a threefold level that lies clear of the other bands, so no split-off energy is given.", "The remaining notes are on the crystal's structure and ground state.", "Another structure of this formula, one from the Materials Project in space group C2, lies 54 meV per atom below the crystal."]}, "run_times": {"this_property": ["r²SCAN+SOC single point with band energies (20 atoms, 36 k-points, with a search for the band edges over many further k-points): 19 s on 16 vCPUs (Intel Xeon)."]}}